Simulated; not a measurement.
{"formula": "Ba3SrZn2W2O12", "space_group": "R3m", "property": "point defect", "of": {"defect": "Li on Zn's site", "site": ["Zn", "3a", 0, 0, 0.6251]}, "method": {"name": "HSE06 supercell at one k-point, with the atoms held where r²SCAN left them after a search in PBEsol, and corrected for its size", "program": "VASP 6.6.1, with our DFT code for the band gap and the permittivities, and pydefect 0.10.1 for the correction"}, "notes": ["Only the nearest neighbours are listed, so longer bonds may be left out.", "In such a compound of W, HSE06's gap may be too wide as well as too narrow, and the levels' depths err with it.", "The remaining notes are on the crystal's structure and ground state.", "In a wide-gap oxide of Ti, V, Nb, Ta, Mo or W, the gap in r²SCAN is typically 0 to 15% below the measured edge of absorption, by our tests."], "caution": "Some of these results are doubtful; see the notes after them.", "structure": {"cell": {"a": 5.716, "c": 27.984}, "sites": [["Ba", "3a", 0, 0, 0], ["Ba", "3a", 0, 0, 0.2499], ["Ba", "3a", 0, 0, 0.4997], ["Sr", "3a", 0, 0, 0.7498], ["Zn", "3a", 0, 0, 0.1246], ["Zn", "3a", 0, 0, 0.6251], ["W", "3a", 0, 0, 0.3756], ["W", "3a", 0, 0, 0.8739], ["O", "9b", 0.1576, 0.8424, 0.8339], ["O", "9b", 0.1599, 0.8401, 0.3362], ["O", "9b", 0.1745, 0.8255, 0.0816], ["O", "9b", 0.1748, 0.8252, 0.5806]], "relaxed_in": "r²SCAN", "starting_structure": "a calculated one from the Materials Project"}, "values": {"host_band_gap_eV": 4.48, "stable_charges": null, "transition_levels": [{"charges": "+2/-1", "above_valence_band_eV": null, "below_conduction_band_eV": null}]}, "ground_state": {"method": "r²SCAN", "program": "our DFT code", "energy_above_hull_meV_per_atom": 6, "magnetic_order": "none"}, "notes_on_the_results": {"notes": ["Charges from +3 to −1 were calculated, in a supercell of 60 atoms whose images lie 9.9 Å apart. There, at one mean-value k-point, away from Γ, VASP relaxed 15 defect structures with PBEsol, and then, with r²SCAN, the best at each charge that the defect held. A relaxation stops, often at its first step in the second functional, once it is predicted to gain under 4 meV more in the first or 8 meV in the second, and that gain is counted. One that runs out of steps may have up to 50 meV left. The size correction (after Kumagai and Oba) uses a static permittivity of 34 to 36 by axis. Of two sites it is on the one that is lowest at a charge of −1, by 0.06 eV in PBEsol. Its other charges were started only there, and on another site its levels may differ.", "VASP then ran HSE06 on four of the defect's structures and on the perfect cell, with the atoms held. Those are the states that were stable in r²SCAN or might become so, and the hybrid hasn't tested any other charge. The valence-band top is the perfect cell's highest level, moved by r²SCAN's step from its k-point to the true top, and the gap of 4.5 eV is HSE06's by our DFT code. These values leave out spin–orbit coupling, which narrows the ground state's gap by 0.09 eV.", "The study in r²SCAN has these doubts. The closed shell at a charge of +1 came out unstable beside a stable open one, from whose structure it wasn't started. So a lower form or spin of it may have been missed, and its energy and levels aren't settled. The hybrid ran only on its structures, so a level beside a charge of +1 isn't settled here either.", "As the Fermi level rises through the gap, the defect's charge seems to go from +2 to −1. (+2/−1) isn't settled, and came out 1.05 eV above the valence-band top and 3.44 eV below the conduction-band bottom. It takes more than one electron at once (negative U), and there the charge +1 lies 0.58 eV higher and 0 lies 0.43 eV higher.", "Counting from the valence-band top, the study from r²SCAN's energies, in the same gap, has (+2/−1) at 0.95 eV. Not all of that study's levels are settled.", "At a charge of −1, it has 6 O at 2.13 to 2.18 Å, where Zn had 6 O at 2.13 Å. At a charge of +2, with one unpaired electron and 86% of the atoms' spin on two O, it has 6 O at 1.92 to 2.28 Å, where Zn had 6 O at 2.13 Å, and lies 0.4 Å off the site, and one O atom has moved 1.7 Å off its site, and two O have formed a bond of 1.36 Å.", "At a charge of +2, HSE06 leaves a force of 1.9 eV/Å, net of any in the perfect cell, on an atom, so that state might gain up to some tenths of an eV by relaxing."], "on_the_method": {"known_error": "Only two deep acceptors' levels were checked, which were 0.06 and 0.13 eV deeper than measured."}}, "run_times": {"this_property": ["Our DFT code, r²SCAN single point (20 atoms, 32 k-points): 15 s on 4 vCPUs (Intel Xeon).", "Our DFT code, HSE06 single point with band energies (20 atoms, 25 k-points, bands at 3 k-points): 63 s on 16 vCPUs (AMD EPYC).", "Our DFT code, r²SCAN single point with band energies (20 atoms, 108 k-points, bands at 4 k-points): 24 s on 4 vCPUs (Intel Xeon).", "Our DFT code, r²SCAN DFPT Γ-point phonons, permittivity and Born charges with their ground state (20 atoms, 32 k-points, further k-points of its own for the field's response): 41 s on 16 vCPUs (AMD EPYC).", "pydefect, finite-size charge corrections, 26 runs: 2 to 4 s each on 4 vCPUs, summing to 67 s.", "Its runs, timed or not, include those on the perfect crystal, and the semilocal search for the defect's structures."]}}